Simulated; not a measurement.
{"material": "amorphous Al₆₅Si₃₅ oxynitride with 48% N", "nominal_atomic_percent": {"Al": 27.65, "N": 27.58, "O": 29.88, "Si": 14.89}, "how_its_cells_were_made": "The learned potential PET-MAD-S 1.6 cooled 6 melts of about 101 atoms (starting temperature 3800 to 4200 K) at 83 to 91 K/ps, with its pressure corrected to DFT's, to 45% of their starting temperature, and then to 300 K in a few ps. VASP, in r²SCAN+rVV10 without spin, then relaxed each glass's atoms and volume at 0 K. Springs kept the hot anions from pairing. So fast a quench leaves more disorder than a real glass has, and the composition may really crystallise or unmix.", "cell": "Number 2 of 6. One cell's values scatter about the glass's.", "atoms_in_the_cell": {"Al": 28, "N": 28, "O": 30, "Si": 15}, "structure": {"method": "A learned potential's quench, last relaxed in r²SCAN+rVV10 by our DFT code.", "cubic_cell_side_angstrom": 10.225, "positions_angstrom": {"Al": [[8.8, 5.79, 8.35], [6.93, 6.15, 3.75], [0.95, 3.68, 9.35], [1.69, 3.94, 2.08], [7.83, 3.49, 0.25], [0.88, 7.65, 5.37], [3.59, 5.86, 3.17], [3.59, 2.14, 9.75], [4.16, 1.93, 6.81], [1.82, 9.57, 7.47], [5.39, 6.91, 0.68], [0.29, 4.38, 4.87], [5.11, 1.51, 3.22], [5.27, 4.72, 5.51], [7.48, 0.79, 2.49], [0.38, 1.92, 4.12], [6.67, 6.92, 6.72], [6.86, 0.71, 5.82], [8.14, 8.41, 4.43], [7.3, 8.47, 9.35], [6.16, 1.89, 8.47], [5.24, 4.64, 8.66], [8.89, 8.88, 7.18], [7.56, 3.08, 3.77], [2.79, 0.01, 4.78], [0.04, 6.45, 2.82], [1.4, 2.23, 7.1], [3.43, 7.24, 8.72]], "N": [[5.72, 0.12, 1.96], [2.56, 0.82, 6.55], [0.67, 5.9, 5.78], [8.03, 9.58, 5.78], [1.49, 2.93, 5.19], [1.35, 9.24, 1.69], [7.13, 7.5, 0.63], [4.29, 8.18, 1.58], [5.54, 9.09, 9.36], [2.08, 6.75, 2.66], [6.12, 4.1, 10.22], [4.54, 2.98, 8.27], [10.08, 0.87, 0.26], [7.96, 7.39, 7.95], [3.15, 0.42, 0.26], [4.33, 9.25, 4.22], [0.85, 2.33, 2.37], [9.83, 1.8, 7.55], [8.18, 2.46, 1.93], [5.21, 8.02, 6.67], [6.72, 1.4, 4.11], [4.33, 3.2, 5.5], [10.0, 7.99, 3.88], [0.37, 6.09, 8.65], [8.33, 5.89, 2.61], [4.61, 6.31, 4.62], [9.13, 3.0, 4.94], [5.44, 0.59, 7.13]], "O": [[4.87, 5.54, 1.86], [1.92, 2.25, 9.05], [7.62, 6.85, 5.23], [3.39, 1.5, 3.78], [3.35, 8.89, 8.1], [2.29, 7.33, 10.22], [5.92, 5.3, 7.09], [8.36, 5.28, 10.02], [6.64, 4.5, 4.37], [0.47, 4.79, 3.16], [5.47, 3.03, 2.47], [8.46, 9.8, 8.71], [7.23, 2.23, 6.82], [4.68, 6.24, 9.4], [1.08, 9.58, 9.03], [5.35, 1.39, 10.0], [3.51, 3.42, 0.82], [7.81, 2.0, 9.33], [1.33, 4.01, 7.62], [8.69, 4.34, 7.38], [10.0, 6.88, 0.98], [0.99, 0.17, 4.17], [2.79, 6.2, 7.52], [8.96, 10.06, 2.76], [3.01, 4.15, 3.31], [9.74, 3.35, 0.11], [1.49, 4.84, 0.46], [2.55, 8.32, 5.52], [0.39, 8.69, 6.74], [6.62, 8.09, 3.33]], "Si": [[4.95, 9.31, 7.76], [4.81, 10.17, 0.37], [1.44, 0.05, 0.23], [1.32, 5.61, 7.29], [8.74, 2.87, 6.68], [5.26, 8.92, 2.84], [4.21, 7.87, 5.29], [9.8, 2.18, 1.32], [0.95, 6.33, 10.18], [5.02, 3.95, 1.24], [3.04, 3.0, 4.5], [2.56, 7.98, 1.65], [8.28, 6.37, 1.04], [9.19, 1.06, 9.0], [0.23, 9.41, 3.01]]}}, "density": {"method": "The volume that VASP's r²SCAN+rVV10 gave after the learned potential's quench.", "known_error": "It was 4% from the measured density (root mean square) in 45 oxide glasses and dense films.", "g_per_cm3": 3.18}, "thermal_conductivity": {"method": "Calculated by the harmonic theory of Allen and Feldman, in r²SCAN+rVV10 without spin, by our plane-wave PAW DFT code. That relaxed the cell's atoms again at its volume, to 0.003 eV/Å, and found its force constants by perturbation theory, at 500 eV and Γ. They were interpolated to 4×4×4 wavevectors, with the long-ranged forces of the Born charges. A mode's diffusivity sums its couplings to the others by the heat flux, and we gave that sum's delta function a Gaussian's standard deviation of 1.6 meV, which is four spacings of the lower half of the modes. The modes have Bose–Einstein statistics, and the structure is frozen at every temperature. Anharmonicity, the long free paths of sound waves, any electrons' heat and a film's interfaces are left out.", "known_error": "It usually reads low, and it failed its check on films. For about 55 bulk oxide glasses at room temperature, it gave a median 0.8 of the measured value, and 0.65 to 1.1 for eight in ten. About a quarter of those were measured as diffusivities, which we multiplied by our own heat capacities. For 19 oxide and nitride films the median was 0.8 too, but that range was 0.5 to 1.6, and it predicted the changes between one laboratory's films no better than assuming none. In–Zn and In–Ga–Zn oxides read 0.45 to 0.75, and no oxide of Hf or Zr could be checked. Other temperatures are nearly unchecked, and the cold values can be much lower still, as Si₃N₄'s was at 100 K.", "cautions": ["Some of these results are doubtful; see the notes after them."], "at_300_k_w_per_m_k": 1.54, "along_x_y_and_z_at_300_k_w_per_m_k": [1.53, 1.54, 1.54], "by_temperature_w_per_m_k": {"100 K": 0.563, "150 K": 0.918, "200 K": 1.19, "250 K": 1.39, "300 K": 1.54, "400 K": 1.73, "500 K": 1.84, "600 K": 1.91}, "notes_on_the_results": {"cautions": ["In this cell, halving or doubling the Gaussian changes the value at 100 K by 13%."]}}, "dielectric_response": {"method": "Perturbation theory in r²SCAN+rVV10 by our DFT code, on a shifted 2×2×2 mesh, with the ions' part from the harmonic modes at Γ. One soft mode can dominate that part in a cell.", "known_error": "These weren't themselves checked against measurements. In 356 oxide cells both constants were a median 2% above those of a method in VASP, whose static constant erred by about 25% against measured oxides. That one was 1.6 to 1.8 times too high for five of nine films with much La or Zr, and only 0.4 to 0.6 of the four highest measured constants, those of Nb₂O₅, SrTa₂O₆, LaLuO₃ and a bismuth borate.", "electronic_dielectric_constant": 3.56, "static_dielectric_constant": 10.3, "mean_born_charges_e": {"Al": 2.81, "N": -2.33, "O": -2.05, "Si": 3.2}}, "run_times": ["r²SCAN+rVV10 relaxation, perturbation theory with a field and Allen–Feldman sums in our DFT code (101 atoms): 331 s on 16 vCPUs (AMD EPYC)."]}